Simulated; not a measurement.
{"formula": "Sr2ZnP2", "space_group": "Cmc2_1", "property": "point defect", "of": {"defect": "Al on Zn's site"}, "method": {"name": "HSE06 supercell at one k-point, with the atoms held where r²SCAN+rVV10 left them after a search in PBEsol, and corrected for its size", "program": "VASP 6.6.1, with our DFT code for the band gap and the permittivities, and pydefect 0.10.1 for the correction"}, "notes": ["Charges from +1 to −1 were calculated, in a supercell of 50 atoms whose images lie 11.1 Å apart. There, at one mean-value k-point, away from Γ, VASP relaxed eleven defect structures with PBEsol, and then, with r²SCAN+rVV10, the best at each charge that the defect held. A relaxation stops, often at its first step in the second functional, once it is predicted to gain under 4 meV more in the first or 8 meV in the second, and that gain is counted. One that runs out of steps may have up to 50 meV left. The size correction (after Kumagai and Oba) uses a static permittivity of 14.3 to 18.2 by axis.", "Only the nearest neighbours are listed, so longer bonds may be left out.", "A shallow level's depth isn't the hybrid's own, since the model takes its mass and permittivity from the study in r²SCAN.", "The remaining notes are on the crystal's structure and ground state.", "The gap in r²SCAN+rVV10 is typically 20 to 30% too narrow, by our tests."], "caution": "Some of these results are doubtful; see the notes after them.", "structure": {"cell": {"a": 4.197, "b": 16.093, "c": 7.395}, "sites": [["Sr", "4a", 0, 0.0348, 0], ["Sr", "4a", 0, 0.2064, 0.3281], ["Zn", "4a", 0, 0.4054, 0.1412], ["P", "4a", 0, 0.165, 0.7215], ["P", "4a", 0, 0.4385, 0.7982]], "relaxed_in": "r²SCAN+rVV10", "starting_structure": "a calculated one from the Alexandria database"}, "values": {"host_band_gap_eV": 1.54, "stable_charges": [1, 0], "transition_levels": [{"charges": "+1/0", "above_valence_band_eV": 1.52, "below_conduction_band_eV": 0.02, "kind": "shallow donor"}]}, "ground_state": {"method": "r²SCAN+rVV10", "program": "our DFT code", "energy_above_hull_meV_per_atom": 0, "magnetic_order": "none"}, "notes_on_the_results": {"notes": ["VASP then ran HSE06 on three of the defect's structures and on the perfect cell, with the atoms held. Those are the states that were stable in r²SCAN or might become so, and the hybrid hasn't tested any other charge. The valence-band top is the perfect cell's highest level, moved by r²SCAN's step from its k-point to the true top, and the gap of 1.5 eV is HSE06's by our DFT code.", "As the Fermi level rises through the gap, the defect's charge goes from +1 to 0. (+1/0) is shallow: no deeper state of its electron was found, and a hydrogen-like model with a calculated band mass of 0.36 free-electron masses binds it by roughly 0.018 eV. No negative state was found to be stable in the gap (though the crossing (+1/−1) lies only 0.23 eV inside the conduction band).", "Counting from the valence-band top, the study from r²SCAN+rVV10's energies, in the same gap, has (+1/0) shallow, about 0.018 eV from the conduction-band bottom by a hydrogen-like model.", "At a charge of +1, it has 4 P at 2.42 to 2.56 Å, where Zn had 4 P at 2.46 to 2.77 Å.", "In HSE06 some of the charge is in a band at a charge of 0, so that state is left out.", "At a charge of −1 the extra electrons spread widely from each of the search's usual starting structures that settled in PBEsol, whose conduction band lies too low. So four distorted starting structures were relaxed again at a k-point where that band lies 0.22 eV higher. The lowest structure that kept those electrons localised was relaxed in r²SCAN+rVV10 at the usual k-point, and kept them there too.", "These further numbers aren't settled. A state at a charge of 0 isn't counted, since some of the charge is in a band. If it is counted, then by HSE06's own states, at +1, 0 and −1, (+1/0) lies 0.22 eV inside the conduction band. The energy of so spread an electron depends on the cell. At its one k-point, the perfect crystal's lowest empty level lies 0.51 eV above the conduction-band bottom, and the electron gains up to 0.10 eV by exchange with itself."], "on_the_method": {"known_error": "Twenty donors' levels were 0.13 eV from measured ones on average, but the eight deeper than 0.1 eV were 0.3 off and the worst 1.2."}}, "run_times": {"this_property": ["Our DFT code, r²SCAN single point, 2 runs (10 atoms): 15 s (160 k-points) and 18 s (48 k-points) on 4 vCPUs (AMD EPYC).", "Our DFT code, r²SCAN single point with band energies, 2 runs (10 atoms, 48 k-points): 11 s (bands at 8 k-points) and 24 s (bands at 66 k-points) on 4 vCPUs (AMD EPYC).", "Our DFT code, HSE06 single point (10 atoms, 80 k-points): 48 s on 16 vCPUs (AMD EPYC).", "Our DFT code, r²SCAN single point with band energies (10 atoms, 80 k-points, bands at 4 k-points): 19 s on 4 vCPUs (Intel Xeon).", "Our DFT code, r²SCAN DFPT Γ-point phonons, permittivity and Born charges with their ground state (10 atoms, 120 k-points, 540-point k-mesh for the density and further k-points of its own for the field's response): 68 s on 16 vCPUs (AMD EPYC).", "pydefect, finite-size charge corrections, 13 runs: 1 to 3 s each on 4 vCPUs, summing to 27 s.", "Its runs, timed or not, include those on the perfect crystal, and the semilocal search for the defect's structures."]}}